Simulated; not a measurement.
{"formula": "CuAu6Ga", "space_group": "I4/mmm", "property": "Bader charges", "method": {"name": "r²SCAN, with Bader's analysis of the density", "program": "our DFT code", "known_error": "In our tests on over 100 crystals, our DFT code's and VASP's mean charges of an element differed by 0.01 e in the median, and by about 0.3 e at most, in perchlorates, where our DFT code's match a calculation with all the electrons."}, "notes": ["Sites are numbered by element in the order of the structure's list, and are given only where an element's atoms differ by 0.05 e or more.", "A Bader charge is not an oxidation state: in a salt it's usually smaller, and in an alloy it also counts how the atoms share the space.", "Our own script averages the atoms' charges, and gives any maximum of the density on a bond between two like atoms of a non-metal or metalloid to those atoms.", "Electrons between the atoms, as in an electride, count as an atom's unless the density has a maximum there.", "The values leave out spin–orbit coupling."], "structure": {"cell": {"a": 4.112, "c": 15.594}, "sites": [["Cu", "2a", 0, 0, 0], ["Au", "4e", 0, 0, 0.2482], ["Au", "8g", 0, 0.5, 0.1134], ["Ga", "2b", 0, 0, 0.5]], "relaxed_in": "r²SCAN", "starting_structure": "a calculated one from the Alexandria database"}, "values": {"mean_charges_e": {"Cu": 0.36, "Au": -0.19, "Ga": 0.78}, "charges_of_unlike_sites_e": {"Au1": -0.05, "Au2": -0.26}, "mean_basin_volumes_Å3": {"Cu": 11.0, "Au": 18.2, "Ga": 11.6}}, "ground_state": {"method": "r²SCAN", "program": "our DFT code", "energy_above_hull_meV_per_atom": 19, "magnetic_order": "none"}, "run_times": {"this_property": ["Our DFT code, r²SCAN single point with Bader charges (8 atoms, 800 k-points): 27 s on 4 vCPUs (AMD EPYC)."]}}